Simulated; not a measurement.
{"formula": "Ca8Sn2Ge", "space_group": "C2/m", "property": "magnetic moments under pressure", "method": {"name": "r²SCAN, from cells of slightly less and more volume with the shape and atoms relaxed, at 0 K", "program": "dft", "known_error": "In our tests of r²SCAN on three strongly magnetic metals, the net moment's fall with pressure was within 12% of the measured one in two of them, but three times too small in YFe₂, and in 29 crystals whose d ln m/d ln V was 1 or more, another meta-GGA found no magnetic order in half, and typically differed by a factor of two in the rest."}, "notes": ["The values leave out spin–orbit coupling."], "caution": "The crystal's structure or ground state is in some doubt; see the notes after the results.", "structure": {"cell": {"a": 20.432, "b": 5.162, "c": 7.039, "beta": 105.85}, "sites": [["Ca", "4i", 0.092, 0, 0.4361], ["Ca", "4i", 0.1532, 0, 0.9786], ["Ca", "4i", 0.2769, 0, 0.6858], ["Ca", "4i", 0.4705, 0, 0.2034], ["Sn", "4i", 0.3201, 0, 0.2731], ["Ge", "2a", 0, 0, 0]], "relaxed_in": "r²SCAN", "starting_structure": "a calculated one from the Alexandria database"}, "values": {"log_moment_slope_with_log_volume": 0.41, "hydrostatic_bulk_modulus_GPa": 26.1}, "ground_state": {"method": "r²SCAN", "program": "dft", "energy_above_hull_meV_per_atom": 93, "magnetic_order": "ferromagnetic", "kind_of_order_is_decided_in_this_method": false}, "notes_on_the_results": {"notes": ["With 2% less and more volume (steps of 0.02 in ln V), and the shape and atoms relaxed, in the same magnetic order, the pressure changes by +0.53 and −0.51 GPa, which is a bulk modulus of 26.1 GPa. Each 1% of volume changes a by 0.59%, b by 0.07% and c by 0.23%, and the angles too.", "The integral of the spin density's size, which is 0.27 μB per atom, changes by −0.77% when squeezed and by +0.86% when stretched, so d ln m/d ln V is 0.41. The net moment changes by +0.009 and −0.011 μB per formula unit.", "The remaining notes are on the crystal's structure and ground state.", "The magnetic order is undecided, since a rougher run with opposed spins, which are slight within the atomic spheres, ended near or below parallel spins and wasn't followed up. DFT often gives a metal weak moments that the real one lacks, so this one's may not be real."]}, "run_times": {"this_property": ["r²SCAN relaxation in a fixed cell, 9 runs (11 atoms, 240 k-points, spin-polarised): from 57 s to 2.9 min (both of those: 4 steps) on 16 vCPUs, summing to 16 min."]}}